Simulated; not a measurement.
{"formula": "OsSbTe", "space_group": "P2_1/c", "property": "band gap", "method": {"name": "HSE06, without phonons or spin–orbit coupling, but for the values that name the coupling", "program": "dft"}, "notes": ["HSE06's band edges were sought on its k-mesh, at points where the ground state's bands lie at or near their edges, and where its own levels pointed to a narrower gap. So a place that symmetry doesn't fix is usually taken from those bands, and is only rough.", "The change that spin–orbit coupling makes to the gap is from HSE06 made self-consistent with it.", "Coordinates of k are in the reciprocal axes of the conventional cell."], "values": {"band_gap_eV": 1.45, "gap_type": "indirect", "valence_top_at": "zone-boundary point k = (0.5, 0, 0)", "conduction_bottom_at": "Γ", "least_direct_gap_eV": 1.77, "least_direct_gap_at": "near k = (0.13, 0.27, 0.07)", "band_gap_with_spin_orbit_eV": 1.37, "least_direct_gap_with_spin_orbit_eV": 1.61}, "structure": {"cell": {"a": 6.663, "b": 6.564, "c": 6.734, "beta": 113.63}, "sites": [["Os", "4e", 0.2238, 0.0009, 0.2051], ["Sb", "4e", 0.3598, 0.1391, 0.6154], ["Te", "4e", 0.1534, 0.6345, 0.318]], "relaxed_in": "r²SCAN", "starting_structure": "a calculated one from the Materials Project"}, "ground_state": {"method": "r²SCAN", "program": "dft", "energy_above_hull_meV_per_atom": 0, "band_gap_eV": 0.97, "band_gap_with_spin_orbit_eV": 0.92, "magnetic_order": "none"}, "notes_on_the_results": {"on_the_method": {"known_error": "In our tests on 13 compounds of Ru, Rh or Os without moments, to which it gave under 2.3 eV, HSE06's gap was always wider than the measured one, by 0.35 eV on average."}}, "run_times": {"this_property": ["HSE06 single point with band energies, 2 runs (12 atoms): 23 s (20 k-points, bands at 2 k-points) and 70 s (64 k-points, bands at 3 k-points) on 16 vCPUs (AMD EPYC).", "HSE06 single point (12 atoms, 64 k-points): 2.9 min on 16 vCPUs (AMD EPYC).", "HSE06+SOC single point with band energies (12 atoms, 20 k-points, bands at 2 k-points): 2.4 min on 32 vCPUs (AMD EPYC).", "Together these used 2.5 vCPU-hours."]}}